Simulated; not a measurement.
{"formula": "Rb2CoO3", "space_group": "Cmce", "property": "phonon spectrum", "method": {"name": "harmonic phonons by finite displacements in r²SCAN+U", "program": "The DFT code for the forces and phonopy 4.13 for the interpolation, with our own scripts for the force constants and sums", "known_error": "In our tests of r²SCAN on magnetic insulators, mostly with a U, the highest optical frequency at Γ, without any longitudinal shift, was typically 1% from the measured one and at worst 35% (17 crystals), and the entropy, which lacks the spins' part, up to 22% too low (4)."}, "notes": ["The force constants are from frozen waves at 6 distinct wavevectors, on a superlattice that is at least 11 Å across.", "The LO–TO splitting is from Born charges and ε∞ found by perturbation theory with PBEsol+U, on the crystal as relaxed in PBEsol+U, with a U of 3.32 eV on Co, so the longitudinal modes and the highest frequency are less sure than the rest.", "The sums over the modes are given whether or not the crystal survives to each temperature, and leave out anharmonicity, thermal expansion and the spins' part.", "An instability between the calculated wavevectors could be missed, as could a weak one to a uniform strain.", "The Debye temperature is that of a Debye spectrum with the same mean frequency, and can lie far from the usual one, which rests on the sound waves.", "The dispersion's lines are in the reciprocal axes of the conventional cell, and run from Γ up to the wave that doubles the primitive cell. A point with * is interpolated, which is least sure for the lowest branches, and can make a real mode imaginary. At ζ = 0 the longitudinal modes have their shift for that direction.", "Wavevectors q are in the reciprocal axes of the conventional cell. After ≡ comes the shortest equivalent one.", "The remaining notes are on the crystal's structure and ground state.", "In our tests on oxides, the gap in r²SCAN with a U missed measured ones by 0.5 eV on average, and was about as often too wide as too narrow.", "r²SCAN+U can choose the wrong magnetic order, or give one to a crystal that really has none."], "values": {"has_imaginary_modes": false, "highest_frequency_cm-1": 744, "optical_frequencies_at_gamma_cm-1": [42, 43, 48, 51, 55, 55, 63, 75, 75, 81, 82, 84, 86, 87, 91, 93, 95, 96, 99, 102, 102, 108, 118, 120, 120, 121, 121, 135, 139, 143, 146, 149, 155, 172, 173, 205, 208, 212, 217, 232, 237, 239, 245, 286, 286, 289, 291, 297, 297, 310, 311, 320, 328, 358, 361, 364, 366, 619, 620, 668, 685, 695, 697, 701, 718, 720, 726, 738, 743], "frequencies_at_zone_boundary_cm-1": {"q = (0, 0, 1/2)": [22, 22, 26, 26, 48, 48, 55, 55, 59, 59, 71, 71, 79, 79, 83, 83, 87, 87, 94, 94, 96, 96, 106, 106, 114, 114, 120, 120, 121, 121, 143, 143, 150, 150, 153, 153, 173, 173, 210, 210, 211, 211, 238, 238, 239, 239, 286, 286, 294, 294, 298, 298, 312, 312, 328, 328, 359, 359, 365, 365, 620, 620, 684, 684, 698, 698, 719, 719, 726, 726, 743, 743], "q = (1, 0, 0) ≡ (0, 1, 0)": [32, 37, 52, 53, 60, 62, 62, 65, 66, 68, 68, 70, 72, 80, 81, 82, 83, 85, 95, 97, 99, 101, 105, 110, 113, 115, 120, 121, 121, 122, 124, 136, 147, 150, 151, 157, 166, 168, 205, 207, 209, 219, 232, 233, 235, 240, 283, 283, 289, 291, 298, 299, 306, 309, 322, 333, 359, 365, 366, 367, 620, 620, 668, 669, 706, 707, 715, 724, 725, 732, 738, 740], "q = (1, 0, 1/2) ≡ (0, 1, 1/2)": [44, 44, 48, 48, 61, 61, 62, 62, 69, 69, 73, 73, 74, 74, 81, 81, 85, 85, 91, 91, 98, 98, 103, 103, 115, 115, 120, 120, 123, 123, 134, 134, 151, 151, 151, 151, 167, 167, 208, 208, 212, 212, 232, 232, 237, 237, 283, 283, 294, 294, 295, 295, 306, 306, 330, 330, 362, 362, 366, 366, 620, 620, 670, 670, 705, 705, 724, 724, 725, 725, 739, 739], "q = (1/2, 1/2, 0)": [54, 54, 59, 59, 64, 64, 68, 68, 72, 72, 75, 75, 79, 79, 85, 85, 87, 87, 94, 94, 98, 98, 103, 103, 113, 113, 118, 118, 126, 126, 135, 135, 164, 164, 168, 168, 215, 215, 217, 217, 222, 222, 234, 234, 242, 242, 246, 246, 290, 290, 306, 306, 317, 317, 322, 322, 365, 365, 372, 372, 665, 665, 672, 672, 698, 698, 707, 707, 725, 725, 726, 726], "q = (1/2, 1/2, 1/2)": [56, 56, 58, 58, 63, 63, 70, 70, 73, 73, 75, 75, 77, 77, 86, 86, 88, 88, 92, 92, 98, 98, 103, 103, 115, 115, 116, 116, 130, 130, 130, 130, 164, 164, 168, 168, 216, 216, 217, 217, 226, 226, 229, 229, 244, 244, 244, 244, 298, 298, 299, 299, 318, 318, 320, 320, 369, 369, 369, 369, 665, 665, 671, 671, 698, 698, 706, 706, 726, 726, 726, 726]}, "dispersion_cm-1": {"(ζ, 0, 0)": {"ζ = 0": [0, 0, 0, 42, 43, 48, 51, 55, 55, 63, 75, 75, 81, 82, 86, 86, 87, 91, 93, 95, 96, 99, 101, 102, 108, 118, 120, 121, 121, 129, 135, 139, 143, 149, 154, 155, 172, 173, 205, 208, 212, 217, 232, 237, 239, 245, 286, 286, 291, 297, 297, 308, 310, 311, 320, 329, 358, 361, 364, 367, 619, 664, 668, 685, 695, 697, 701, 718, 720, 726, 738, 743], "ζ = 1/2*": [47, 51, 58, 60, 61, 63, 69, 71, 75, 76, 78, 78, 79, 80, 84, 85, 89, 90, 94, 96, 96, 98, 101, 103, 110, 115, 116, 119, 125, 126, 133, 136, 161, 167, 167, 169, 213, 215, 217, 218, 221, 223, 233, 235, 241, 243, 245, 247, 290, 291, 305, 311, 311, 317, 318, 327, 362, 368, 369, 376, 660, 664, 674, 677, 699, 700, 700, 708, 725, 725, 726, 726], "ζ = 1": [32, 37, 52, 53, 60, 62, 62, 65, 66, 68, 68, 70, 72, 80, 81, 82, 83, 85, 95, 97, 99, 101, 105, 110, 113, 115, 120, 121, 121, 122, 124, 136, 147, 150, 151, 157, 166, 168, 205, 207, 209, 219, 232, 233, 235, 240, 283, 283, 289, 291, 298, 299, 306, 309, 322, 333, 359, 365, 366, 367, 620, 620, 668, 669, 706, 707, 715, 724, 725, 732, 738, 740]}, "(0, ζ, 0)": {"ζ = 0": [0, 0, 0, 42, 43, 48, 51, 55, 55, 63, 75, 77, 81, 82, 84, 86, 88, 91, 93, 95, 96, 99, 101, 106, 118, 120, 120, 121, 121, 124, 135, 139, 143, 146, 149, 155, 173, 188, 205, 208, 212, 217, 232, 237, 239, 247, 286, 286, 289, 291, 297, 297, 310, 311, 320, 329, 358, 364, 365, 367, 619, 619, 668, 685, 695, 697, 718, 720, 722, 738, 738, 743], "ζ = 1/2*": [20, 23, 46, 49, 55, 55, 56, 58, 63, 66, 69, 71, 74, 78, 82, 86, 87, 87, 90, 92, 97, 102, 104, 106, 118, 120, 120, 121, 121, 122, 128, 137, 146, 148, 151, 156, 171, 179, 205, 207, 211, 218, 233, 234, 238, 242, 284, 285, 289, 291, 298, 298, 308, 310, 321, 331, 359, 364, 365, 367, 619, 621, 667, 678, 700, 700, 718, 721, 724, 736, 738, 741], "ζ = 1": [32, 37, 52, 53, 60, 62, 62, 65, 66, 68, 68, 70, 72, 80, 81, 82, 83, 85, 95, 97, 99, 101, 105, 110, 113, 115, 120, 121, 121, 122, 124, 136, 147, 150, 151, 157, 166, 168, 205, 207, 209, 219, 232, 233, 235, 240, 283, 283, 289, 291, 298, 299, 306, 309, 322, 333, 359, 365, 366, 367, 620, 620, 668, 669, 706, 707, 715, 724, 725, 732, 738, 740]}, "(0, 0, ζ)": {"ζ = 0": [0, 0, 0, 42, 45, 48, 51, 55, 55, 63, 75, 75, 82, 84, 84, 86, 87, 91, 93, 96, 96, 99, 101, 102, 108, 118, 120, 120, 121, 121, 135, 142, 146, 149, 155, 165, 172, 173, 205, 208, 212, 217, 232, 237, 240, 245, 286, 286, 289, 291, 297, 307, 310, 311, 324, 329, 358, 361, 364, 367, 619, 619, 683, 685, 695, 701, 718, 720, 724, 726, 738, 743], "ζ = 1/4*": [10, 14, 26, 34, 37, 53, 55, 55, 55, 66, 73, 74, 76, 82, 83, 85, 86, 90, 92, 95, 96, 96, 103, 106, 111, 117, 120, 120, 120, 121, 139, 143, 147, 149, 153, 161, 173, 174, 207, 209, 211, 216, 234, 238, 239, 243, 286, 286, 290, 293, 296, 303, 311, 312, 326, 329, 358, 360, 365, 366, 619, 619, 684, 685, 696, 700, 718, 720, 726, 726, 739, 744], "ζ = 1/2": [22, 22, 26, 26, 48, 48, 55, 55, 59, 59, 71, 71, 79, 79, 83, 83, 87, 87, 94, 94, 96, 96, 106, 106, 114, 114, 120, 120, 121, 121, 143, 143, 150, 150, 153, 153, 173, 173, 210, 210, 211, 211, 238, 238, 239, 239, 286, 286, 294, 294, 298, 298, 312, 312, 328, 328, 359, 359, 365, 365, 620, 620, 684, 684, 698, 698, 719, 719, 726, 726, 743, 743]}}, "density_of_states": {"bin_width_cm-1": 40, "percent_of_modes": [1, 17, 20, 9, 5, 11, 2, 11, 2, 5, 0, 0, 0, 0, 0, 1, 4, 6, 6]}, "mean_frequency_cm-1": 256, "mean_frequency_by_element_cm-1": {"Rb": 85, "Co": 293, "O": 358}, "debye_temperature_of_the_mean_frequency_K": 492, "widest_gap_cm-1": 241, "branch_groups": [{"branches": 56, "range_cm-1": [0, 333], "kinetic_energy_percent": {"O": 43, "Rb": 43, "Co": 14}}, {"branches": 4, "range_cm-1": [357, 378], "kinetic_energy_percent": {"Co": 53, "O": 46}}, {"branches": 4, "range_cm-1": [619, 685], "kinetic_energy_percent": {"O": 83, "Co": 17}}, {"branches": 8, "range_cm-1": [695, 744], "kinetic_energy_percent": {"O": 84, "Co": 16}}], "zero_point_energy_meV_per_atom": 47.7, "vibrational_free_energy_meV_per_atom": {"50 K": 47, "100 K": 43, "200 K": 25, "298 K": -2, "600 K": -125, "1000 K": -344}, "vibrational_entropy_J_per_K_mol_atoms": {"50 K": 4.2, "100 K": 11.4, "200 K": 22.5, "298 K": 30.5, "600 K": 46.3, "1000 K": 58.6}, "isochoric_heat_capacity_J_per_K_mol_atoms": {"50 K": 7.4, "100 K": 13.3, "200 K": 18.7, "298 K": 21.1, "600 K": 23.7, "1000 K": 24.5}, "isochoric_specific_heat_at_298_K_J_per_g_K": 0.456, "mean_on_site_force_constant_N_per_m": {"Rb": 41, "Co": 444, "O": 168}, "rms_displacement_along_one_axis_at_298_K_Å": {"Rb": 0.131, "Co": 0.095, "O": 0.126}, "rms_displacement_along_one_axis_at_0_K_Å": {"Rb": 0.051, "Co": 0.042, "O": 0.068}, "rms_displacement_by_axis_at_298_K_Å": {"Rb": {"a": 0.128, "b": 0.135, "c": 0.13}, "Co": {"a": 0.085, "b": 0.105, "c": 0.092}, "O": {"a": 0.124, "b": 0.135, "c": 0.12}}}, "structure": {"cell": {"a": 5.846, "b": 11.825, "c": 13.163}, "sites": [["Rb", "8f", 0, 0.0587, 0.1405], ["Rb", "8f", 0, 0.1363, 0.5751], ["Co", "8f", 0, 0.2432, 0.3293], ["O", "8e", 0.25, 0.2733, 0.25], ["O", "8f", 0, 0.0988, 0.3606], ["O", "8f", 0, 0.1682, 0.9356]], "relaxed_in": "r²SCAN+U (U = 2.3 eV on Co)", "starting_structure": "a calculated one from the Materials Cloud three-dimensional crystals database, as copied in the data set Massive Atomic Diversity"}, "ground_state": {"method": "r²SCAN+U", "program": "dft", "energy_above_hull_meV_per_atom": 0, "magnetic_order": "antiferromagnetic"}, "notes_on_the_results": {"notes": ["The optical frequencies at Γ are without the shift of the longitudinal modes, which takes none above the highest.", "The zone's boundary is listed only where a wave doubles the cell. The softest mode there has 62% of its kinetic energy on Rb, 21% on Co and 17% on O, and moves the atoms mostly along b.", "The forces are those of its calculated antiferromagnetic order at 0 K."]}, "run_times": {"this_property": ["r²SCAN+U single point, 97 runs (spin-polarised): from 43 s (48 atoms, 32 k-points) to 6.2 min (96 atoms, 16 k-points) on 16 vCPUs, summing to 4.0 h.", "PBEsol+U single point (48 atoms, 12 k-points, spin-polarised): 53 s on 4 vCPUs (AMD EPYC).", "PBEsol+U single point (48 atoms, 60 k-points, spin-polarised): 31 s on 16 vCPUs (AMD EPYC).", "PBEsol+U relaxation (48 atoms, 12 k-points, spin-polarised, 5 steps): 27 s on 16 vCPUs (AMD EPYC).", "PBEsol+U single point with band energies, 4 runs (48 atoms, 60 k-points, spin-polarised): from 40 s (bands at 10 k-points) to 86 s (bands at 52 k-points) on 16 vCPUs (AMD EPYC), summing to 4.1 min.", "PBEsol+U DFPT permittivity and Born charges with their ground state (48 atoms, 36 k-points, further k-points of its own for the field's response, spin-polarised): 3.7 min on 16 vCPUs (AMD EPYC).", "phonopy, phonon spectrum and thermal properties from given force constants (24 atoms): 6 s on 4 vCPUs (AMD EPYC).", "phonopy, phonon density of states from given force constants (24 atoms): 4 s on 4 vCPUs (AMD EPYC).", "phonopy, phonon dispersion from given force constants (24 atoms): 2 s on 4 vCPUs (AMD EPYC).", "Together these used 67 vCPU-hours."]}}